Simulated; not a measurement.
{"formula": "NaSrCeBr6", "space_group": "P-31c", "property": "refractive index and optical absorption", "method": {"name": "r²SCAN+U by independent particles, moved to HSE06's gap, without excitons, local fields, phonons or spin–orbit coupling", "program": "dft", "known_error": "We have no test on magnets, and in our tests on 54 other crystals with direct gaps over 1.2 eV, it missed the refractive index measured below the gap by 3% on average."}, "notes": ["Spin–orbit coupling, which is left out, splits a partly filled f shell, and may change the gap and this spectrum markedly.", "The onsets share the error of HSE06's gap. We have no test on such magnets, and in our tests on 44 magnetic insulators of 3d metals HSE06 missed the measured gap by 0.7 eV on average.", "The remaining notes are on the crystal's structure and ground state.", "In our tests on UO₂, CeO₂ and CeF₃, the gap in r²SCAN+U was about 1 to 3 eV too narrow (against the measured gaps in Chen and Kaltsoyannis, J. Phys. Chem. C 126, 11426, 2022; Lukens et al., Chemical Science, 2023; and Itoh et al., Journal of Luminescence, 2009).", "r²SCAN+U can choose the wrong magnetic order, or give one to a crystal that really has none."], "caution": "Some of these results are doubtful; see the notes after them.", "values": {"refractive_index_at_long_wavelengths": 1.66, "electronic_permittivity": 2.74, "refractive_index_at_589_nm": 1.68, "refractive_index_at_589_nm_by_polarisation": {"across c": 1.68, "along c": 1.67}, "birefringence_at_long_wavelengths": 0.011, "birefringence_at_589_nm": 0.011, "abbe_number": 49, "onset_of_direct_absorption_at_1_per_μm_eV": 6.15, "onset_above_band_gap_eV": 1.32, "onset_of_direct_absorption_at_10_per_μm_eV": 7.06, "direct_absorption_at_589_nm_per_μm": 0, "efficiency_of_an_ideal_solar_cell_0.5_μm_thick_by_direct_absorption_percent": 0.0}, "structure": {"cell": {"a": 7.427, "c": 13.388}, "sites": [["Na", "2c", "1/3", "2/3", 0.25], ["Sr", "2b", 0, 0, 0], ["Ce", "2d", "2/3", "1/3", 0.25], ["Br", "12i", 0.0033, 0.3461, 0.627]], "relaxed_in": "r²SCAN+U (U = 1 eV on Ce)", "starting_structure": "a calculated one from the Alexandria database"}, "ground_state": {"method": "r²SCAN+U", "program": "dft", "energy_above_hull_meV_per_atom": 27, "magnetic_order": "ferromagnetic", "kind_of_order_is_decided_in_this_method": false}, "notes_on_the_results": {"notes": ["Every transition is moved up by 2.68 eV, which makes the least direct gap 4.82 eV, as in HSE06. That is also its band gap.", "The transition across r²SCAN+U's least direct gap, at M, is forbidden or nearly so: its Kane energy 2|p|²/m is under 0.01 eV. The first transition at that point whose mean Kane energy is 1 eV or more lies 3.05 eV higher.", "Direct absorption that is under 1 per μm, but can still matter in a thick piece, begins at the least direct gap of 4.82 eV.", "The polarisations' onsets lie close together: their spread, from where one reaches 1 per μm to where all do, is 0.01 eV.", "Up to 12 eV, the mean ε₂, smoothed by 0.1 eV, has peaks of 0.35 at 6.4 eV, 3.6 at 8.4 eV and 5.1 at 9.8 eV.", "The shift exceeds the gap that it corrects, so the strength of the absorption near the edge is uncertain. Where that absorption is strong, the index is uncertain too, even at long wavelengths. In a magnet one shift for all transitions is crude, and those within an ion's own shell, which colour many such crystals, are missing. r²SCAN+U misplaces the f levels of Ce, so the transitions from or to them are unreliable.", "The remaining notes are on the crystal's structure and ground state.", "The magnetic order is undecided, since the lowest states are too close to rank with confidence. The spins lie 7.4 Å or more apart and hardly couple, so they would be paramagnetic at all but the lowest temperatures."]}, "run_times": {"this_property": ["HSE06 single point with band energies (18 atoms, 18 k-points, bands at 2 k-points, spin-polarised): 4.8 min on 16 vCPUs (Intel Xeon).", "r²SCAN+U single point with independent-particle optics, 2 runs (18 atoms, 75 k-points, spin-polarised): 27 s (1 k-point for the optics, 71 empty bands) and 6.5 min (143 empty bands, k·p interpolation between the k-points) on 16 vCPUs (AMD EPYC).", "Together these used 3.1 vCPU-hours."]}}